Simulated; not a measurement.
{"formula": "CaGa4O7", "space_group": "Pmn2_1", "property": "electric field gradients and quadrupole couplings", "method": {"name": "r²SCAN", "program": "dft", "known_error": "In our tests on 74 crystals, 83 quadrupole couplings of various elements lay typically 10% from the measured ones, and within 25% four times in five, though small ones can be far off."}, "notes": ["The gradients are for atoms at rest. Vzz is the tensor's principal value of largest size. A coupling is the size of eQVzz/h, for the isotope's tabulated quadrupole moment Q (Stone, IAEA, INDC(NDS)-0833, 2021). A site's number counts its element's sites in the structure's order.", "The remaining notes are on the crystal's structure and ground state.", "The gap in r²SCAN is typically 20 to 30% too narrow, by our tests."], "caution": "Some of these results are doubtful; see the notes after them.", "values": {"sites": {"Ca": {"Vzz_1e21_V_per_m2": 1.64, "asymmetry": 0.17, "isotope": "43Ca", "quadrupole_coupling_size_MHz": 1.61, "highest_NQR_line_MHz": 0.345}, "Ga1": {"Vzz_1e21_V_per_m2": 6.22, "asymmetry": 0.78, "Vzz_axis": "at 88° to its shortest bond (to O)", "isotope": "69Ga", "quadrupole_coupling_size_MHz": 25.7, "highest_NQR_line_MHz": 14.1}, "Ga2": {"Vzz_1e21_V_per_m2": -8.76, "asymmetry": 0.35, "Vzz_axis": "at 19° to its shortest bond (to O)", "isotope": "69Ga", "quadrupole_coupling_size_MHz": 36.2, "highest_NQR_line_MHz": 18.5}, "O1": {"Vzz_1e21_V_per_m2": -7.39, "asymmetry": 0.85, "isotope": "17O", "quadrupole_coupling_size_MHz": 4.57, "highest_NQR_line_MHz": 1.24}, "O2": {"Vzz_1e21_V_per_m2": -6.78, "asymmetry": 0.77, "isotope": "17O", "quadrupole_coupling_size_MHz": 4.2, "highest_NQR_line_MHz": 1.15}, "O3": {"Vzz_1e21_V_per_m2": -7.49, "asymmetry": 0.64, "isotope": "17O", "quadrupole_coupling_size_MHz": 4.64, "highest_NQR_line_MHz": 1.3}, "O4": {"Vzz_1e21_V_per_m2": -7.23, "asymmetry": 0.14, "isotope": "17O", "quadrupole_coupling_size_MHz": 4.48, "highest_NQR_line_MHz": 1.34}}}, "structure": {"cell": {"a": 13.138, "b": 5.233, "c": 4.945}, "sites": [["Ca", "2a", 0, 0.057, 0], ["Ga", "4b", 0.1176, 0.6608, 0.462], ["Ga", "4b", 0.2483, 0.1752, 0.4467], ["O", "2a", 0, 0.802, 0.3426], ["O", "4b", 0.124, 0.7597, 0.8193], ["O", "4b", 0.129, 0.3279, 0.3617], ["O", "4b", 0.23, 0.8387, 0.3195]], "relaxed_in": "r²SCAN", "starting_structure": "a calculated one from the Alexandria database"}, "ground_state": {"method": "r²SCAN", "program": "dft", "energy_above_hull_meV_per_atom": 109, "magnetic_order": "none"}, "notes_on_the_results": {"notes": ["By Löwdin's projections, Ga1's p orbital along the axis of Vzz holds 0.41 electrons, and the two across it 0.42 each on average; Ga2's p orbital along the axis of Vzz holds 0.44 electrons, and the two across it 0.41 each on average. These counts move charge from anions to cations, so they compare only between sites with like neighbours, and to about 0.03 electron. In our tests an imbalance of under 0.2 electron followed the gradient poorly.", "Where the asymmetry is near 1, Vzz's sign and axis say little.", "The remaining notes are on the crystal's structure and ground state.", "The crystal lies 109 meV per atom above another structure of this formula, a measured one (COD 2002230) in space group C2/c."]}, "run_times": {"this_property": ["r²SCAN single point with electric field gradients (24 atoms, 120 k-points): 14 s on 16 vCPUs (AMD EPYC).", "r²SCAN single point (24 atoms, 120 k-points): 27 s on 16 vCPUs (AMD EPYC).", "Together these used 11 vCPU-minutes."]}}